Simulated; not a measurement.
{"formula": "SnTe", "space_group": "Pm-3m", "property": "electron–phonon coupling and superconductivity", "method": {"name": "An attempt at harmonic phonons and their coupling to the electrons by linear response in r²SCAN, without spin–orbit coupling", "program": "dft", "known_error": "In our tests, several metals that have been made had an imaginary phonon in PBEsol, and of the 48 that didn't, three had one in r²SCAN."}, "notes": ["The second relaxation and the linear response have no dispersion forces.", "The remaining notes are on the crystal's structure and ground state.", "A real form can lie above another if it is made at high pressure or temperature. DFT can also misrank two forms, as r²SCAN puts rutile above anatase, and hcp Co above bcc."], "values": {"electron_phonon_coupling_lambda": null, "superconducting_temperature_K": null}, "structure": {"cell": {"a": 3.855}, "sites": [["Sn", "1a", 0, 0, 0], ["Te", "1b", 0.5, 0.5, 0.5]], "relaxed_in": "r²SCAN+rVV10", "starting_structure": "a calculated one from the Materials Project"}, "ground_state": {"method": "r²SCAN+rVV10", "program": "dft", "energy_above_hull_meV_per_atom": 286, "magnetic_order": "none"}, "notes_on_the_results": {"notes": ["No value is given. In r²SCAN it has an imaginary harmonic phonon, of 8.8i meV at q = (0.33, 0.33, 0) in the reciprocal axes of the cell that is given. The crystal may distort, or be held by its atoms' own motion, or the functional may be wrong. In that phonon, Te has 96% of the atoms' mean square displacement. Of the mean square motion between Te and its nearest neighbours (Sn), 33% is along the bonds and the rest across them. For the linear response, the crystal was first relaxed again in r²SCAN, where its volume is 2.1% larger.", "The remaining notes are on the crystal's structure and ground state.", "The crystal lies 286 meV per atom above another structure of this formula, a measured one (COD 4031692) in space group Fm-3m."]}, "run_times": {"this_property": ["r²SCAN single point (2 atoms, 256 k-points): 2 s on 4 vCPUs (Intel Xeon).", "r²SCAN relaxation, 2 runs (2 atoms): 6 s (1,458 k-points, 4 steps) and 18 s (3,456 k-points, 3 steps) on 4 vCPUs (Intel Xeon).", "r²SCAN DFPT electron–phonon coupling with its ground state, Boltzmann resistivity and Eliashberg equations, stopped early after an imaginary phonon (2 atoms, 1,458 k-points, 54-point q-mesh): 1.7 min on 16 vCPUs (Intel Xeon).", "Together these used 29 vCPU-minutes."]}}